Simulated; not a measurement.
{"formula": "GaAlAs2", "space_group": "P-4m2", "property": "a dopant's or impurity's charge states, levels and formation energy", "of": {"defect": "Mg on Al's site"}, "series": ["Guests on Al's site in GaAlAs2 (P-4m2)", "Mg on Al's site in different crystals"], "results": {"r²SCAN": {"method": {"name": "r²SCAN supercell at one k-point, searched from several starting structures in PBEsol, corrected for its size, and set against HSE06's band edges, with the energies of the states that are stable or nearly so from a larger supercell of 96 atoms at four k-points", "program": "VASP 6.6.1 for the supercells and the alignment of the band edges, and our DFT code for the host's permittivities, gap in HSE06 and competing phases, with our own scripts for the search, the relaxations and the size correction", "known_error": "As it's run here, 23 levels of single acceptors were 0.20 eV from measured ones on average, or 48% of their mean depth, and mostly too deep. It gave no value for 1 more, which may be the harder ones. The tests of the method as it's run here weren't blind: the calculation, and our rules for which values count, were refined after results on those cases had been seen, though nothing was fitted to them. With earlier builds and no larger supercell, a blind test missed our pass mark on 15 acceptors, whose depths were 0.20 eV from measured ones on average (75% of the mean depth), and mostly too large. Formation energies were checked only for 8 interstitial 3d metals in Si, and were 0.43 eV (16%) from measured ones on average, and mostly too low.", "formation_energies": "They are VASP's, all raised by 0.02 eV, which is our DFT code's difference from it on single points at a charge of −1, each with its own elements. That is because VASP's PAW files here are lighter."}, "values": {"host_band_gap_in_HSE06_eV": 1.85, "stable_charges": [0, -1], "transition_levels": [{"charges": "0/-1", "rests_on": "a hydrogen-like model with r²SCAN's band mass", "above_valence_band_eV": 0.04, "below_conduction_band_eV": 1.81, "kind": "shallow acceptor"}], "formation_energy_with_fermi_level_at_valence_band_top_eV": {"0": 1.27, "-1": 1.31}, "formation_energy_with_fermi_level_in_mid_gap_eV": 0.39, "growth_for_these_energies": {"favours_the_defect": "most", "chemical_potentials_from_elements_at_0_K_eV": {"Mg": -1.28, "Al": -1.19}, "in_equilibrium_with": ["solid MgAs₄ from the Materials Project", "solid AlAs from the Materials Project", "solid Mg₃As₂ from the Materials Project"]}}, "bader_charges": {"method": "Bader's partition of r²SCAN's density in our DFT code, on VASP's structures and spins, in units of e. They are usually much smaller than formal charges.", "by_the_cell's_charge": {"−1": {"guest": 1.59, "atom_that_it_replaces": 2.11, "nearest_neighbours": [{"element": "As", "count": 4, "mean_charge": -1.42, "in_the_perfect_crystal": -1.45}]}}}, "second_code": {"method": "Our DFT code repeated the stable states in r²SCAN as single points on VASP's structures and spins, with its own PAW files and its own energies of the elements. It then searched each for a lower electronic state, with the spin free and the atoms held. The structures, the band edges, any change in a larger supercell and any hydrogen-like estimate are taken from the first calculation, so those aren't checked.", "formation_energy_from_the_elements_in_mid_gap": {"VASP_eV": 0.27, "dft_eV": 0.29, "difference_as_percent": 8.1}, "search_by_charge": {"−1": "It found no state more than 0.05 eV lower."}}}, "HSE06": {"method": {"name": "HSE06 supercell at one k-point, with the atoms relaxed from where r²SCAN left them after a search in PBEsol, and corrected for its size, with r²SCAN's changes of energy in a larger supercell of 96 atoms at four k-points", "program": "Our DFT code, after the semilocal runs in VASP 6.6.1, with our own scripts for the search, the relaxations and the size correction", "known_error": "As it's run here, 22 levels of single acceptors were 0.12 eV from measured ones on average, or 29% of their mean depth. It gave no value for 2 more, which may be the harder ones. The tests of the method as it's run here weren't blind: the calculation, and our rules for which values count, were refined after results on those cases had been seen, though nothing was fitted to them."}, "values": {"host_band_gap_eV": 1.85, "stable_charges": [0, -1], "transition_levels": [{"charges": "0/-1", "rests_on": "a hydrogen-like model with r²SCAN's band mass", "above_valence_band_eV": 0.04, "below_conduction_band_eV": 1.81, "kind": "shallow acceptor"}]}}, "DD-RSH-CAM": {"method": {"name": "DD-RSH-CAM supercell at one k-point, with the atoms relaxed from where r²SCAN left them after a search in PBEsol, and corrected for its size, with r²SCAN's changes of energy in a larger supercell of 96 atoms at four k-points", "program": "Our DFT code, after the semilocal runs in VASP 6.6.1, with our own scripts for the search, the relaxations and the size correction", "known_error": "As it's run here, 20 levels of single acceptors were 0.53 eV from measured ones on average, or 122% of their mean depth, and mostly too deep. We count that as a miss. It gave no value for 4 more, which may be the harder ones. The tests of the method as it's run here weren't blind: the calculation, and our rules for which values count, were refined after results on those cases had been seen, though nothing was fitted to them."}, "values": {"host_band_gap_eV": 2.01, "stable_charges": [0, -1], "transition_levels": [{"charges": "0/-1", "rests_on": "a hydrogen-like model with r²SCAN's band mass", "above_valence_band_eV": 0.04, "below_conduction_band_eV": 1.98, "kind": "shallow acceptor"}]}}}, "agreement": "The functionals r²SCAN, HSE06 and DD-RSH-CAM agree that this defect can turn negative (an acceptor level), and that it is stable at a charge of 0 and −1. A level counts here however deep it is, and needn't dope the crystal. The one level that can be compared is (0/−1): r²SCAN, HSE06 and DD-RSH-CAM make it shallow by the same hydrogen-like model, and differ by under 1% of the gap. These results aren't independent: the hybrids start from r²SCAN's structures and spins, or from each other's, and try no other charge, and r²SCAN takes HSE06's band edges.", "formation_energy_from_the_elements_in_mid_gap": {"about": "The guest comes from its element at 0 K, and any atom that it replaces returns to its own, so no compound limits their chemical potentials. The Fermi level is in the middle of HSE06's gap, and each method has its own lowest charge there. The elements have r²SCAN's structures and magnetic orders in each method, but for weak moments and moves worth under 0.05 eV, and any change that r²SCAN found in a larger supercell is added in each. Unless it's noted otherwise, the r²SCAN and rev-vdW-DF2 values are VASP's, shifted by our DFT code's difference from it on single points in r²SCAN. The HSE06 value comes from the same code and supercells as its levels, with no dispersion forces. The rev-vdW-DF2 value comes from single points in VASP on r²SCAN's structures and spins, at each charge within 0.5 eV of the lowest in r²SCAN. HSE06's and rev-vdW-DF2's formation energies haven't been checked against measurements.", "r²SCAN": {"program": "VASP, shifted towards our DFT code", "charge": -1, "energy_eV": 0.29}, "HSE06": {"program": "our DFT code", "charge": -1, "energy_eV": 0.43, "by_charge_with_fermi_level_at_valence_band_top_eV": {"−1": 1.35}}, "rev-vdW-DF2": {"program": "VASP, shifted towards our DFT code", "charge": -1, "energy_eV": 0.36}, "agreement": {"on_the_sign": "they agree", "spread_eV": 0.14, "spread_as_percent_of_the_mean_size": 39}}, "explaining_quantities": {"about": "These are for the first supercell, and the charges that came out stable, except those whose energy is only an estimate. Each functional relaxes from the last one's structure, and stops once it's predicted to gain under 8 meV more (16 in r²SCAN, after its first step), so distances may be a few hundredths of an Å off its own minimum, or still the last one's. One k-point can split bonds that should be equal, by as much as 6% for a soft centre in a narrow gap, and so a splitting of that size doesn't show a real distortion. A guest's move off its site may be false too. Orbitals are Kohn–Sham ones at the supercell's one k-point, which misses the band edges, and count from that functional's own valence-band top with no correction for the cell's charge, so they aren't transition levels. The nearest atoms needn't all be bonded.", "host_band_edges_on_r²SCAN's_structure_with_the_mean_potentials_aligned": {"r²SCAN": {"valence_band_top_eV": 0.0, "conduction_band_bottom_eV": 1.45}, "HSE06": {"valence_band_top_eV": -0.2, "conduction_band_bottom_eV": 1.65}}, "host_static_permittivity_in_r²SCAN_principal_values": [11.8, 11.8, 11.8], "r²SCAN": {"moments_and_shares": "within VASP's atomic spheres", "nearest_atoms_of_the_replaced_atom_Å": {"As": [2.45, 2.45, 2.46, 2.45]}, "by_charge": {"-1": {"no_atom_moved_in_this_functional": true, "nearest_atoms_Å": {"As": [2.53, 2.54, 2.54, 2.54]}, "guest_off_its_site_Å": 0.01, "largest_move_of_a_host_atom_Å": 0.09, "the_cell's_moment_μB": 0, "highest_filled_orbital": {"eV": -0.01, "percent_on_the_guest": 1}, "lowest_empty_orbital": {"eV": 2.17, "percent_on_the_guest": 0}}}}, "HSE06": {"moments_and_shares": "Hirshfeld's and Voronoi's, in our DFT code", "nearest_atoms_of_the_replaced_atom_Å": {"As": [2.45, 2.45, 2.46, 2.45]}, "by_charge": {"-1": {"no_atom_moved_in_this_functional": true, "nearest_atoms_Å": {"As": [2.53, 2.54, 2.54, 2.54]}, "guest_off_its_site_Å": 0.01, "largest_move_of_a_host_atom_Å": 0.09, "the_cell's_moment_μB": 0, "highest_filled_orbital": {"eV": -0.05, "percent_on_the_guest": 2}, "lowest_empty_orbital": {"eV": 2.53, "percent_on_the_guest": 1}}}}, "DD-RSH-CAM": {"moments_and_shares": "Hirshfeld's and Voronoi's, in our DFT code", "nearest_atoms_of_the_replaced_atom_Å": {"As": [2.45, 2.45, 2.45, 2.45]}, "by_charge": {"-1": {"no_atom_moved_in_this_functional": true, "nearest_atoms_Å": {"As": [2.53, 2.53, 2.54, 2.54]}, "guest_off_its_site_Å": 0.01, "largest_move_of_a_host_atom_Å": 0.09, "the_cell's_moment_μB": 0, "highest_filled_orbital": {"eV": -0.04, "percent_on_the_guest": 2}, "lowest_empty_orbital": {"eV": 2.6, "percent_on_the_guest": 1}}}}}, "structure": {"host": {"relaxed_in": "r²SCAN", "relaxed_by": "our DFT code", "cell": {"a": 4.014, "c": 5.669}, "sites": [["Ga", "1a", 0, 0, 0], ["Al", "1c", 0.5, 0.5, 0.5], ["As", "2g", 0, 0.5, 0.2507]], "starting_structure": "an ordered model of a disordered alloy, made by putting other elements into a structure from the Materials Project or the Crystallography Open Database and relaxing it with the learned potential PET-OMat"}, "defect_in_r²SCAN": {"supercell_vectors_Å": [[-4.014, -8.028, -5.669], [4.014, -8.028, 5.669], [-8.028, 4.014, 5.669]], "the_16_nearest_atoms_from_the_guest_by_charge_Å": {"-1": [["As", -0.01, -2.06, 1.47], ["As", 0.0, 2.07, 1.47], ["As", -2.07, 0.0, -1.47], ["As", 2.07, 0.01, -1.47], ["Al", 0.01, -4.0, 0.03], ["Al", -0.02, 4.01, 0.03], ["Al", 4.01, 0.02, -0.02], ["Ga", 1.99, -2.03, 2.85], ["Al", -4.03, 0.0, -0.04], ["Ga", 2.04, -1.99, -2.85], ["Ga", -2.0, 2.05, 2.84], ["Ga", -2.05, 1.99, -2.85], ["Ga", 2.03, 2.0, -2.86], ["Ga", -2.0, -2.03, 2.86], ["Ga", -2.05, -1.99, -2.85], ["Ga", 1.99, 2.06, 2.86]]}}}, "notes": {"on all the methods": ["Charges from +1 to −1 were calculated, in a supercell of 48 atoms whose images lie 10.6 Å apart. There, at one mean-value k-point, away from Γ, VASP relaxed 13 defect structures with PBEsol, and then, with r²SCAN, the best at each charge that the defect held. A relaxation stops, often at its first step in the second functional, once it is predicted to gain under 4 meV more in the first or 8 meV in the second (16 after its first step), and that gain is counted. One that runs out of steps may have up to 50 meV left. The size correction (after Kumagai and Oba) uses a static permittivity of 11.8. Of the structures in PBEsol, 4 began from random distortions, at a charge of −1. Where PBEsol left other forms near the best there, the lowest few were relaxed in r²SCAN too. That stage found no clearly lower state that is counted.", "Only the nearest neighbours are listed, so longer bonds may be left out.", "Every value leaves out spin–orbit coupling, which in r²SCAN narrows the host's gap by 0.10 eV (7%).", "The host was relaxed with its symmetry kept. On a coarser k-mesh that both codes took, VASP's gap with the supercell's PAW files differs from our DFT code's in HSE06 by −0.003 eV (−0.2%), and in DD-RSH-CAM by −0.003 eV (−0.2%).", "DD-RSH-CAM's share of exact exchange comes from the electronic permittivity in r²SCAN, and wasn't made self-consistent. Fitted to the screening in the random-phase approximation on r²SCAN's bands, its inverse range is 1.20 Å⁻¹.", "The search can still miss a lower structure. In 91 settled defects of a random sample, twelve further random starting structures at each charge that they held lowered the least energy at some Fermi level by over 0.1 eV in 11, in r²SCAN's first supercell. The median of those falls was 0.4 eV (17% of the gap), and the largest 1.9 eV. Counting unstable charges too, 27 of 424 states fell by over 0.1 eV. This record's values include no such further random structures.", "To scale any error here, 0.1 eV is 5.4% of this crystal's gap in HSE06. The tests and other runs of ours that the methods' notes cite mostly used earlier builds of the programs."], "on r²SCAN": ["Aligned by the mean electrostatic potential, HSE06's valence-band top lies 0.20 eV below r²SCAN's, and its conduction-band bottom 0.19 eV above r²SCAN's, whose gap is 1.45 eV with the supercell's settings. Unless it is said below, a deep level stays put while those edges move, so its depth changes by that edge's shift.", "With r²SCAN, VASP also relaxed the states that are stable or nearly so in a larger supercell, of 96 atoms whose images lie 13.9 Å apart, and corrected them likewise. That changed their energies by 0.00 eV at −1. In that cell they and the perfect crystal were last relaxed with four k-points in place of one, which by itself changed their energies by up to 0.01 eV. The results include those changes, while the structures are the first cell's. Any other charge takes the change of the nearest one that was repeated. Counting from the valence-band top, the first cell alone gave (0/−1) shallow, about 0.038 eV from the valence-band top by a hydrogen-like model.", "The level (0/−1) is shallow: no deeper state of its hole was found by a search that began in PBEsol, and a hydrogen-like model with a calculated band mass of 0.39 free-electron masses binds it by roughly 0.038 eV.", "At a charge of −1, it has 4 As at 2.54 Å, where Al had 4 As at 2.45 Å.", "These energies put the crystal 4 meV per atom above its competing phases of other formulas, which is within the functional's error, so it is taken as level with them, which narrows the chemical potentials' range or fixes them.", "With the Fermi level less than 0.54 eV below the conduction-band bottom its energy is below zero, so it would form until it had pushed the Fermi level back.", "The chemical potentials rest on energies at 0 K in r²SCAN, by our DFT code, of the elements, the host and any competing phases, each relaxed within its symmetry and searched for lower magnetic states in small cells. Those phases were picked from lists of known and predicted crystals by earlier calculations and learned potentials' estimates, so one may have been missed. Unmeasured cells that seem to be only the host with a little of the guest weren't counted."], "on HSE06": ["Our DFT code then relaxed the perfect cell and two of the defect's structures in HSE06, on the same lattice. The perfect cell's atoms hardly moved. The valence-band top and the gap of 1.85 eV are HSE06's by our DFT code for the crystal's own cell, whose atoms were relaxed likewise, but on a k-mesh and with its symmetry kept. That hardly changed the gap.", "At each structure's end our DFT code searched for a lower electronic state, with the net spin free. The atoms were held in that search, so it can miss a state that is lower only once they have moved. For the states that count it found none more than 0.03 eV lower.", "With r²SCAN, VASP also relaxed the states that are stable or nearly so in a larger supercell, of 96 atoms whose images lie 13.9 Å apart, and corrected them likewise. That changed their energies by 0.00 eV at −1. In that cell they and the perfect crystal were last relaxed with four k-points in place of one, which by itself changed their energies by up to 0.01 eV. HSE06 wasn't run in that cell, and its energies at those charges are given the same changes. Any other charge takes the change of the nearest one that was repeated.", "As the Fermi level rises through the gap, the defect's charge goes from 0 to −1. (0/−1) is shallow: no deeper state of its hole was found, and a hydrogen-like model with a calculated band mass of 0.39 free-electron masses binds it by roughly 0.038 eV. No positive state was found to be stable in the gap.", "Counting from the valence-band top, the study from r²SCAN's energies, in the same gap, has (0/−1) shallow, about 0.038 eV from the valence-band top by a hydrogen-like model.", "At a charge of −1, it has 4 As at 2.54 Å, where Al had 4 As at 2.45 Å.", "In HSE06 some of the charge is in a band at a charge of 0, so that state is left out.", "The defect's own relaxation in HSE06 gained 0.00 eV at −1.", "These further numbers aren't settled. A state at a charge of 0 isn't counted, since some of the charge is in a band. If it is counted, then by HSE06's own states, at 0 and −1, (0/−1) lies 0.20 eV above the valence-band top. The energy of so spread a hole depends on the cell. At its one k-point, the perfect crystal's highest filled level lies 0.17 eV below the valence-band top, and the hole gains up to 0.12 eV by exchange with itself.", "A shallow level's depth isn't the hybrid's own, since the model takes the mass and permittivity that the study in r²SCAN used."], "on DD-RSH-CAM": ["Our DFT code then relaxed the perfect cell and two of the defect's structures in DD-RSH-CAM, on the same lattice. The perfect cell's atoms moved by up to 0.01 Å, which gained 0.01 eV, and the defect's structures were given the same moves beforehand. The valence-band top and the gap of 2.01 eV are DD-RSH-CAM's by our DFT code for the crystal's own cell, whose atoms were relaxed likewise, but on a k-mesh and with its symmetry kept. That narrowed the gap by 0.01 eV. DD-RSH-CAM's share of exact exchange falls from 100% at short range to 10% at long range, which is the inverse of the crystal's electronic permittivity, and is half way between at 0.4 Å.", "At each structure's end our DFT code searched for a lower electronic state, with the net spin free. The atoms were held in that search, so it can miss a state that is lower only once they have moved. For the states that count it found none more than 0.03 eV lower.", "With r²SCAN, VASP also relaxed the states that are stable or nearly so in a larger supercell, of 96 atoms whose images lie 13.9 Å apart, and corrected them likewise. That changed their energies by 0.00 eV at −1. In that cell they and the perfect crystal were last relaxed with four k-points in place of one, which by itself changed their energies by up to 0.01 eV. DD-RSH-CAM wasn't run in that cell, and its energies at those charges are given the same changes. Any other charge takes the change of the nearest one that was repeated.", "As the Fermi level rises through the gap, the defect's charge goes from 0 to −1. (0/−1) is shallow: no deeper state of its hole was found, and a hydrogen-like model with a calculated band mass of 0.39 free-electron masses binds it by roughly 0.038 eV. No positive state was found to be stable in the gap.", "Counting from the valence-band top, the study from r²SCAN's energies, in HSE06's gap of 1.8 eV, has (0/−1) shallow, about 0.038 eV from the valence-band top by a hydrogen-like model.", "At a charge of −1, it has 4 As at 2.53 Å, where Al had 4 As at 2.45 Å.", "In DD-RSH-CAM some of the charge is in a band at a charge of 0, so that state is left out.", "The defect's own relaxation in DD-RSH-CAM gained 0.00 eV at −1.", "These further numbers aren't settled. A state at a charge of 0 isn't counted, since some of the charge is in a band. If it is counted, then by DD-RSH-CAM's own states, at 0 and −1, (0/−1) lies 0.28 eV above the valence-band top. The energy of so spread a hole depends on the cell. At its one k-point, the perfect crystal's highest filled level lies 0.16 eV below the valence-band top, and the hole gains up to 0.19 eV by exchange with itself.", "A shallow level's depth isn't the hybrid's own, since the model takes the mass and permittivity that the study in r²SCAN used."]}, "run_times": ["HSE06 single point, with a search for lower states, in our DFT code (48 atoms): 100 s on 8 vCPUs (AMD EPYC).", "HSE06 relaxation, with a search for lower states, in our DFT code, 3 runs (48 atoms): 65 to 289 s each on 8 vCPUs (AMD EPYC).", "HSE06 band edges of the host in our DFT code (4 atoms): 5 s on 16 vCPUs (AMD EPYC).", "HSE06 relaxation of the host's own cell in our DFT code (4 atoms): 9 s on 8 vCPUs (AMD EPYC).", "HSE06 band edges of the host in our DFT code (4 atoms): 15 s on 8 vCPUs (Intel Xeon).", "DD-RSH-CAM single point, with a search for lower states, in our DFT code (48 atoms): 183 s on 8 vCPUs (AMD EPYC).", "DD-RSH-CAM relaxation, with a search for lower states, in our DFT code, 3 runs (48 atoms): 120 to 336 s each on 8 vCPUs (AMD EPYC).", "DD-RSH-CAM band edges of the host in our DFT code (4 atoms): 6 s on 16 vCPUs (AMD EPYC).", "DD-RSH-CAM relaxation of the host's own cell in our DFT code (4 atoms): 11 s on 8 vCPUs (AMD EPYC).", "DD-RSH-CAM band edges of the host in our DFT code (4 atoms): 22 s on 8 vCPUs (Intel Xeon).", "HSE06 single point of a reference in our DFT code, 2 runs (1 to 2 atoms): 11 to 17 s each on 8 vCPUs (AMD EPYC).", "r²SCAN single point, with a search for lower states, in our DFT code, 2 runs (48 atoms): 27 to 48 s each on 8 vCPUs (AMD EPYC).", "r²SCAN single point of a reference in our DFT code, 2 runs (1 to 2 atoms): 2 to 4 s each on 8 vCPUs (AMD EPYC)."]}